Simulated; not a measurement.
{"formula": "LaSb3O9", "space_group": "Cmcm", "property": "Seebeck coefficient against doping and temperature", "of": {"carriers": "holes"}, "method": {"name": "Boltzmann equation at a constant relaxation time, on r²SCAN's bands with spin–orbit coupling", "program": "The DFT code and BoltzTraP2 26.3.1", "known_error": "In our only tests with gaps over 1 eV in r²SCAN, on three oxides and TiCoSb, whose gaps reach 2.2 eV, it fell short of all 14 measured coefficients, typically by a third. Our checks add no k-points between the lines that a note describes, so a value can occasionally be off by several times what they show, above all where many bands cross near an edge, as in a supercell."}, "notes": ["Each mass is that of one parabolic band with as many holes and the same conductivity or Seebeck coefficient.", "While one sign of carrier conducts, the coefficient depends on how the relaxation time changes with energy, and not on its length. The second set of values has scattering in proportion to the density of states, which in doped crystals missed measurements by more, nearly always falling short, and sometimes had the wrong sign.", "The highest power factor is sought among the dopings of 10¹⁷ to 10²¹ per cm³ that give the coefficient the carriers' own sign, and leave the Fermi level within 0.5 eV of the gap.", "Doping only moves the Fermi level in the static crystal's bands, which is crude at 10²¹ per cm³. Phonon drag and polarons are left out, and whether the crystal can be so doped or so heated isn't calculated.", "The remaining notes are on the crystal's structure and ground state.", "The gap in r²SCAN is typically 20 to 30% too narrow, by our tests."], "caution": "Some of these results are doubtful; see the notes after them.", "values": {"net_doping_per_cm3": [1e+18, 1e+19, 1e+20, 1e+21], "seebeck_coefficient_microvolt_per_K": {"300 K": [636, 438, 243, 68], "600 K": [703, 505, 307, 116], "900 K": [739, 541, 342, 148]}, "seebeck_coefficient_with_scattering_by_density_of_states_microvolt_per_K": {"300 K": [602, 405, 215, 55], "600 K": [679, 480, 284, 94], "900 K": [713, 514, 316, 119]}, "seebeck_coefficient_by_axis_microvolt_per_K": {"a": {"300 K": [633, 435, 240, 67], "600 K": [701, 503, 305, 114], "900 K": [736, 538, 340, 144]}, "b": {"300 K": [641, 443, 247, 68], "600 K": [705, 507, 309, 116], "900 K": [740, 542, 343, 147]}, "c": {"300 K": [590, 392, 198, null], "600 K": [687, 489, 295, null], "900 K": [null, null, null, null]}}, "conductivity_over_relaxation_time_1e18_per_ohm_m_s": {"300 K": [0.013, 0.13, 1.3, 12], "600 K": [0.012, 0.12, 1.2, 11], "900 K": [0.011, 0.11, 1.0, 9.5]}, "conductivity_over_relaxation_time_by_axis_1e18_per_ohm_m_s": {"a": {"300 K": [0.019, 0.19, 1.9, 17], "600 K": [0.017, 0.17, 1.7, 15], "900 K": [0.015, 0.15, 1.5, 13]}, "b": {"300 K": [0.019, 0.19, 1.9, 18], "600 K": [0.018, 0.18, 1.8, 16], "900 K": [0.016, 0.16, 1.6, 14]}, "c": {"300 K": [0.0011, 0.01, 0.094, null], "600 K": [0.00072, 0.0072, 0.069, null], "900 K": [null, null, null, null]}}, "fermi_level_below_the_valence_band_top_eV": {"300 K": [-0.13, -0.07, 0.0, 0.11], "600 K": [-0.31, -0.19, -0.07, 0.1], "900 K": [-0.51, -0.33, -0.15, 0.07]}, "conductivity_mass_in_electron_masses": {"300 K": [2.1, 2.1, 2.2, 2.4], "600 K": [2.4, 2.4, 2.4, 2.6], "900 K": [2.7, 2.7, 2.7, 3.0]}, "seebeck_mass_in_electron_masses": {"300 K": [3.0, 3.0, 3.0, 2.3], "600 K": [2.5, 2.5, 2.5, 2.1], "900 K": [2.2, 2.2, 2.2, 2.0]}, "highest_power_factor_over_relaxation_time_1e10_W_per_m_K2_s": {"300 K": 9.1, "600 K": 17, "900 K": 22}, "doping_at_that_power_factor_per_cm3": {"300 K": 3e+20, "600 K": 5e+20, "900 K": 7e+20}, "seebeck_coefficient_at_that_power_factor_microvolt_per_K": {"300 K": 162, "600 K": 174, "900 K": 179}, "gap_of_these_bands_eV": 2.46}, "structure": {"cell": {"a": 6.556, "b": 8.894, "c": 11.816}, "sites": [["La", "4c", 0, 0.2552, 0.25], ["Sb", "4a", 0, 0, 0], ["Sb", "8f", 0, 0.3783, 0.5917], ["O", "4c", 0, 0.5607, 0.25], ["O", "8f", 0, 0.1638, 0.6151], ["O", "8f", 0, 0.3961, 0.074], ["O", "16h", 0.196, 0.112, 0.0984]], "relaxed_in": "r²SCAN", "starting_structure": "a measured one from the Crystallography Open Database"}, "ground_state": {"method": "r²SCAN", "program": "dft", "energy_above_hull_meV_per_atom": 0, "magnetic_order": "none"}, "notes_on_the_results": {"notes": ["The bands have a gap of 2.46 eV, against a gap of 2.45 eV without spin–orbit coupling. r²SCAN puts empty f bands too low and filled ones too high, so these results would be unreliable if the narrow f bands of La lay near a band edge, which this calculation doesn't tell.", "Within 0.3 eV of their top, the valence bands have maxima at Γ (one valley) and at the zone-boundary point k = (0, 0, 0.5) (one valley, 0.02 eV lower). Here k is in the reciprocal axes of the conventional cell. Valleys with a barrier of under 15 meV between them count as one. Where two bands cross, the interpolation can make the crossing look like a valley.", "The sums count the calculated bands' states within 1.2 eV of the band edges, with BoltzTraP2's limit on the Fermi function's argument (fd._FD_XMAX) set to 60. For the second set, our script finds the mean squared velocity at each energy in bins of 0.005 meV, on up to eight randomly shifted k-meshes.", "BoltzTraP2 interpolated the bands from 612 k-points that symmetry leaves distinct, and misses further points near the edges by about 1 meV. The crystal's lattice planes lie up to 11.8 Å apart, so each k-point near a band edge was put on a line of 16 across the zone, at right angles to those planes. As a check, the sums were repeated with lines of half as many, and with a Fourier series that is smoother from one line to the next, each time with other random shifts. That changes the given tables of Seebeck coefficients and conductivities by 5% or less, with a coefficient's size taken as at least 86 μV/K and at most 500. Any that it changes by over 5%, or doesn't give, is null, as is an axis's coefficient wherever its conductivity is. So is any mass or power factor that rests on one, or itself changes by over 10%, or whose best doping isn't settled.", "The values without an axis are for grains of all orientations side by side. It can conduct under 5% as well along c as it does at best, so the coefficient there is of little use.", "The remaining notes are on the crystal's structure and ground state.", "The crystal's relaxation began in space group P2_1/m with 26 atoms in the primitive cell, and ended within 0.03 Å of the higher symmetry of space group Cmcm."]}, "run_times": {"this_property": ["r²SCAN+SOC single point with band energies, 4 runs (26 atoms, 24 k-points): from 54 s (bands at 47 k-points) to 7.5 min (bands at 161 k-points) on 16 vCPUs, summing to 16 min.", "r²SCAN+SOC single point with band energies, 2 runs (26 atoms, 24 k-points): 43 s (bands at 36 k-points) and 64 s (bands at 76 k-points) on 16 vCPUs (AMD EPYC).", "BoltzTraP2, band interpolation and Boltzmann transport, 3 runs (26 atoms, 17 bands): from 19 s (330 irreducible k-points) to 25 s (612 irreducible k-points) on 4 vCPUs (AMD EPYC), summing to 66 s.", "BoltzTraP2, band interpolation and search for valleys (26 atoms, 17 bands, 135 irreducible k-points): 3 s on 4 vCPUs (AMD EPYC).", "Together these used 4.8 vCPU-hours."]}}